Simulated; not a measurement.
{"formula": "Ti3Nb2Co2", "space_group": "C2/m", "property": "Bader charges", "method": {"name": "r²SCAN, with Bader's analysis of the density", "program": "our DFT code", "known_error": "In our tests on over 100 crystals, our DFT code's and VASP's mean charges of an element differed by 0.01 e in the median, and by about 0.3 e at most, in perchlorates, where our DFT code's match a calculation with all the electrons."}, "notes": ["Sites are numbered by element in the order of the structure's list, and are given only where an element's atoms differ by 0.05 e or more.", "A Bader charge is not an oxidation state: in a salt it's usually smaller, and in an alloy it also counts how the atoms share the space.", "Our own script averages the atoms' charges, and gives any maximum of the density on a bond between two like atoms of a non-metal or metalloid to those atoms.", "Electrons between the atoms, as in an electride, count as an atom's unless the density has a maximum there.", "The remaining notes are on the crystal's structure and ground state.", "r²SCAN puts the magnetic metals Cr, Fe and Co too low in energy beside many of their compounds, so one that has been made can seem unstable, most of all where that element is among its competing phases.", "r²SCAN can give a metal moments that are too large, or that the real one lacks, and can choose the wrong order."], "caution": "The crystal's structure or ground state is in some doubt; see the notes after the results.", "values": {"mean_charges_e": {"Ti": 1.04, "Nb": 0.1, "Co": -1.66}, "charges_of_unlike_sites_e": {"Ti1": 1.13, "Ti2": 1.0}, "mean_basin_volumes_Å3": {"Ti": 11.6, "Nb": 18.8, "Co": 17.6}}, "structure": {"cell": {"a": 10.418, "b": 2.942, "c": 7.779, "beta": 115.46}, "sites": [["Ti", "2a", 0, 0, 0], ["Ti", "4i", 0.1116, 0, 0.4444], ["Nb", "4i", 0.3468, 0, 0.1723], ["Co", "4i", 0.3331, 0, 0.7601]], "relaxed_in": "r²SCAN", "starting_structure": "a calculated one from the Alexandria database"}, "ground_state": {"method": "r²SCAN", "program": "our DFT code", "energy_above_hull_meV_per_atom": 123, "magnetic_order": "ferromagnetic", "kind_of_order_is_decided_in_this_method": false}, "notes_on_the_results": {"notes": ["The remaining notes are on the crystal's structure and ground state.", "The magnetic order is undecided, since the lowest states are too close to rank with confidence."]}, "run_times": {"this_property": ["Our DFT code, r²SCAN single point with Bader charges (7 atoms, 800 k-points, spin-polarised): 53 s on 16 vCPUs (AMD EPYC)."]}}